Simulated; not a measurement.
{"material": "amorphous Ti₇₁Ta₂₉ oxide", "family": "optical oxide films and glasses", "design": {"base": "Ti", "second": "Ta", "second_percent": 29, "third": null, "third_percent": 0, "fourth": null, "fourth_percent": 0}, "nominal_atomic_percent": {"O": 68.2, "Ta": 9.22, "Ti": 22.58}, "method": "The learned potential PET-MAD-S 1.6 cooled 6 melts of about 101 atoms (starting temperature 3400 to 4200 K) at 76 to 92 K/ps, with its pressure corrected to DFT's, to 45% of their starting temperature, and then to 300 K in a few ps. r²SCAN+rVV10 then relaxed each glass's atoms and volume at 0 K. Springs kept the hot anions from pairing. So fast a quench leaves more disorder than a real glass has, and the composition may really crystallise or unmix. VASP then calculated the cells in r²SCAN+rVV10 at one k-point, without spin. A cell counts as relaxed if no force is over 0.15 eV/Å. A learned potential proposes how the ions follow a strain or a field, and directions in which it slides are pinned. That can leave one cell's modulus a fifth too high. The moduli are Voigt's averages, an upper bound. Neighbours are counted within 1.32 times the cation's usual distance to its three nearest anions, and their means are over the cations. The mean bond length averages each kind of bond's median. The formation energy is from the elements' crystals and molecules, whose runs had their own cutoff and k-meshes, with no correction. The electrons' responses are plain r²SCAN's. The spectrum is of independent electrons on a finer mesh, with the empty bands raised by HSE06's shift. Tauc's line is fitted where α is 30,000 to 200,000 per cm, and no gap is given where it ends well below the cells' lowest transitions. The index is at 633 nm, from ε∞ in a finite field, with that spectrum's dispersion.", "check_against_measurements": {"summary": "Against measurements on dense films and bulk glasses of oxides and oxynitrides, this method's mean error, and its root-mean-square error in a change, were: density 1% low and 5% (45 cases); Young's modulus 18% low and 21% (29 cases); index 1% high and 3% (34 cases); dielectric constant κ 3% low and 37% (76 cases); Tauc gap 13% low and 23% (31 cases, and 1 with no value). Over amorphous materials of all sorts, they were 1% high and 2% for 50 bond lengths, and 1% high and 13% for 53 coordination numbers. No formation energy or thermal conductivity was compared.", "properties": {"density": {"bar": "met", "least_change_taken_as_resolved": "12%"}, "Young's modulus": {"bar": "missed, with an error in a change of 21% (23% among films), against a bar of 11% and 64% for predicting no change", "least_change_taken_as_resolved": "26%"}, "refractive index": {"bar": "missed, with an error in a change of 4.1% among films, against a bar of 3.5% and 19% for predicting no change", "least_change_taken_as_resolved": "7%"}, "dielectric constant κ": {"bar": "missed, with an error in a change of 37% (45% among films), against a bar of 15% and 90% for predicting no change", "least_change_taken_as_resolved": "57%"}, "Tauc gap": {"bar": "missed, with an error in a change of 23%, against a bar of 9% and 39% for predicting no change", "least_change_taken_as_resolved": "26%"}, "mean bond length": {"bar": "missed, with an error in a change of 2.7% among films, against a bar of 2% and 22% for predicting no change", "least_change_taken_as_resolved": "4%"}, "mean coordination number": {"bar": "missed, with an error in a change of 13% (15% among films), against a bar of 10% and 69% for predicting no change", "least_change_taken_as_resolved": "17%"}}}, "density_g_per_cm3": {"mean": 5.25, "standard_error": 0.052, "cells": 6}, "youngs_modulus_gpa": {"mean": 104.824, "standard_error": 7.209, "cells": 6}, "refractive_index": {"mean": 2.312, "standard_error": 0.012, "cells": 4}, "static_dielectric_constant": {"mean": 27.322, "standard_error": 1.091, "cells": 4}, "tauc_gap_ev": {"mean": 4.154, "standard_error": 0.015, "cells": 4}, "mean_coordination": {"mean": 5.542, "standard_error": 0.062, "cells": 6}, "mean_bond_length_angstrom": {"mean": 1.938, "standard_error": 0.006, "cells": 6}, "formation_energy_ev_per_atom": {"mean": -3.198, "standard_error": 0.006, "cells": 6}, "reuss_lower_bound_on_youngs_modulus_gpa": 87.463, "neighbours": {"O": {"Ta": {"number": 0.801, "median_distance_angstrom": 1.977}, "Ti": {"number": 1.782, "median_distance_angstrom": 1.92}}, "Ta": {"O": {"number": 5.893, "median_distance_angstrom": 1.977}}, "Ti": {"O": {"number": 5.397, "median_distance_angstrom": 1.92}}}, "spectrum": {"note": "Near and below the gap it includes the defect states that so fast a quench leaves.", "photon_energy_ev": [3.2, 3.7, 4.2, 4.7, 5.2, 5.7, 6.2, 6.7, 7.2], "epsilon_2": [0.0, 0.0, 0.071, 1.726, 4.636, 6.04, 6.369, 6.062, 5.746]}, "notes_on_the_results": {"remarks": ["HSE06's highest filled and lowest empty levels at Γ, which may be a defect's, lie 4.16, 4.06, 4.17, 4.12 eV apart in the cells. It puts the six levels on each side of the gap 1.17 eV further apart, on average, than r²SCAN does.", "Tauc's line is fitted to the cells' mean r²SCAN spectrum of independent electrons, raised by that much, where α is 30,000 to 200,000 cm⁻¹. α first reaches 10,000 cm⁻¹ at 4.30 eV and 100,000 cm⁻¹ at 4.65 eV.", "The cells' own indices are 2.303, 2.329, 2.334, 2.281, and those cells' mean density is 5.253 g/cm³."]}, "run_times": ["melt and quench on the learned potential PET-MAD-S 1.6 (with VASP's single points, to correct its pressure), 4 runs (97 to 104 atoms): 7,814 to 9,356 s each on 4 vCPUs (AMD EPYC).", "r²SCAN+rVV10 relaxation in VASP, 6 runs (97 to 104 atoms): 406 to 6,473 s each on 16 vCPUs (AMD EPYC, Intel Xeon).", "r²SCAN response to a field in VASP, 4 runs (97 to 104 atoms): 1,071 to 2,686 s each on 16 vCPUs (AMD EPYC, Intel Xeon).", "r²SCAN+rVV10 force constants in VASP, 4 runs (97 to 104 atoms): 723 to 1,175 s each on 16 vCPUs (AMD EPYC, Intel Xeon).", "r²SCAN+rVV10 elastic constants in VASP, 6 runs (97 to 104 atoms): 631 to 3,442 s each on 16 vCPUs (AMD EPYC, Intel Xeon).", "HSE06 levels in VASP, 4 runs (97 to 104 atoms): 203 to 495 s each on 16 vCPUs (AMD EPYC, Intel Xeon).", "r²SCAN optical spectrum in VASP, 4 runs (97 to 104 atoms): 633 to 1,307 s each on 16 vCPUs (AMD EPYC, Intel Xeon).", "melt and quench on the learned potential PET-MAD-S 1.6, 2 runs (97 to 104 atoms): 4,672 to 5,036 s each on 4 vCPUs (Intel Xeon)."]}